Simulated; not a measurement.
{"title": "Mg dissolved in Nb₂N", "series": ["Guests in Nb₂N, between the sites", "Guests in Nb₂N, on the Nb site", "Mg in conducting nitrides, between the sites", "Mg in conducting nitrides, on a metal's site"], "method": "Plane-wave PAW DFT in our DFT code, in a neutral periodic cell of the ideal crystal, of fixed size, at 0 K, with no zero-point energy or spin–orbit coupling. The learned potential PET-OMat-S 1.0 proposed starting structures, and gives none of the values. r²SCAN relaxed them with quicker settings: a 2×2×2 k-mesh, a smearing of 0.2 eV, coarser grids, larger cores for a host's late metals, and plane waves that fade out around 390 eV. r²SCAN's energies are single points at those structures, on a 6×6×6 mesh (interpolated from a coarser one) with that cutoff at 510 eV and a search for lower electronic and magnetic states, and are extrapolated from a smearing of 0.1 eV to none. PBEsol, RPBE and optB86b-vdW gave single points on the coarse mesh, with spin only where r²SCAN has moments and with those structures stretched to each one's own lattice, and take r²SCAN's correction for the mesh.", "definitions": "A solution energy is that of putting one guest atom in the crystal, and is positive where that costs energy. The guest comes from hexagonal close-packed Mg. A removed host atom goes to a reservoir at either of two limits. Each is where the host meets that pure element (body-centred cubic Nb; N₂ gas) or, if that comes first, where the other element's vacancies cost nothing. Each method has its own limits, which are named as in r²SCAN. These are outer bounds, which ignore antisites, the host's other compounds and any that the guest would form. A relaxation volume is by how much the defect would swell the crystal at a fixed shape (which the bulk modulus also assumes), from the cell's pressure. The strain energy is roughly what that swelling would take off the solution energy, and hasn't been taken off. A route's highest saddle includes the making of any vacancy, and so is its activation energy in equilibrium, along its easiest direction. Routes and sites that aren't listed aren't compared, and may be lower.", "known_errors": "These solution energies haven't been checked against measurements. Interstitials' barriers in compounds haven't been checked against measurements. In compounds, activation energies were on average 51% off the measured ones, and 9 of 10 were too high. That misses our mark for the values. In tests, a final mesh 1.6 times as dense moved 9 solution energies by 0.03 eV on average (0.9% of their size, and 0.06 eV at most). Cells of twice the size moved 15 solution energies by 0.05 eV on average (1.4% of their size, and 0.19 eV at most). VASP in our DFT code's place moved 9 solution energies by 0.01 eV on average (0.3% of their size, and 0.03 eV at most).", "host": {"name": "Nb₂N", "structure": "ε-Fe₂N type, a hexagonal metal with half its octahedral holes filled", "space_group": "P-31m (162)", "r²SCAN lattice constants, Å": [5.304, 5.304, 4.977], "r²SCAN bulk modulus, GPa": 270, "supercell": "108 sites, at least 11.72 Å from their images", "formation energy, eV per atom": {"r²SCAN": -1.05, "PBEsol": -1.07, "RPBE": -0.81, "optB86b-vdW": -1.05}, "r²SCAN mean Bader charges, e": {"Nb": 0.89, "N": -1.78}, "r²SCAN chemical potentials, in eV from the pure elements'": {"Nb-rich": {"Nb": 0.0, "N": -3.15}, "N-rich": {"Nb": -1.58, "N": 0.0}}}, "sites": {"on the Nb site": {"solution energy, eV": {"against pure Nb": {"r²SCAN": 1.14, "PBEsol": 1.28, "RPBE": 1.14, "optB86b-vdW": 1.21}, "Nb-rich": {"r²SCAN": 1.14, "PBEsol": 1.28, "RPBE": 1.14, "optB86b-vdW": 1.21}, "N-rich": {"r²SCAN": -0.44, "PBEsol": -0.32, "RPBE": -0.08, "optB86b-vdW": -0.37}}, "agreement": "r²SCAN, PBEsol, RPBE and optB86b-vdW put its value against pure Nb from 1.14 to 1.28 eV, a spread of 12% of r²SCAN's value.", "in r²SCAN": {"guest's nearest atoms' distances, Å": {"N": [2.2, 2.2, 2.22]}, "guest's Bader charge, e": 1.64, "guest's Bader volume, Å³": 5.1, "guest's moment, μB": 0.0, "relaxation volume, Å³": -0.3, "those distances in the perfect crystal, Å": {"N": [2.16, 2.17, 2.17]}, "guest's distance from the site, Å": 0.01, "largest move of a host atom, Å": 0.06, "strain energy of the fixed cell, eV": 0.0, "atoms around the guest (x y z from it, Å)": "N 1.79 0.01 -1.27; N -0.91 -1.55 -1.27; N -0.91 1.58 1.26; Nb -1.76 0.00 2.43; Nb 0.88 1.52 2.43; Nb 2.64 -1.50 -0.01; Nb -0.02 -3.04 -0.01; Nb 0.89 -1.54 -2.48; Nb -2.66 1.53 0.01; Nb 0.00 3.07 0.01; Nb 2.66 1.54 -0.03; Nb -2.66 -1.53 -0.03; Nb 0.91 1.51 -2.52; Nb 0.89 -1.55 2.50; Nb -1.76 -0.03 -2.52"}}, "added, as an interstitial": {"solution energy, eV": {"r²SCAN": 6.59, "PBEsol": 6.78, "RPBE": 6.57, "optB86b-vdW": 6.57}, "agreement": "r²SCAN, PBEsol, RPBE and optB86b-vdW put it from 6.57 to 6.78 eV, a spread of 3% of r²SCAN's value.", "in r²SCAN": {"form": "The guest lies off the sites, 0.92 Å from the nearest. Empty or shared site: N (0.9 Å from the guest). An atom of N (3.3 Å from the guest) lies off the sites, 2.15 Å from an atom of Nb.", "guest's nearest atoms' distances, Å": {"Nb": [2.37, 2.37, 2.37, 2.77, 2.77, 2.77]}, "guest's Bader charge, e": 1.4, "guest's Bader volume, Å³": 5.2, "guest's moment, μB": 0.0, "relaxation volume, Å³": 19.2, "atoms around the guest (x y z from it, Å)": "Nb -1.35 -1.87 -0.54; Nb 2.30 -0.23 -0.53; Nb -0.94 2.11 -0.54; Nb -1.80 -0.05 2.11; Nb 0.94 -1.53 2.11; Nb 0.86 1.58 2.11; Nb -1.76 0.02 -2.76; Nb 0.86 -1.53 -2.76; Nb 0.90 1.51 -2.76; N 0.00 0.00 3.29; N -2.78 -1.57 0.99; N 2.75 -1.62 0.99; N 0.03 3.19 0.99", "strain energy of the fixed cell, eV": 0.21}}}, "compared": {"Nb-rich": {"lowest of these sites": {"r²SCAN": "Nb site", "PBEsol": "Nb site", "RPBE": "Nb site", "optB86b-vdW": "Nb site"}, "each route's highest saddle over the guest on its lowest site, eV": {"as an interstitial": {"r²SCAN": 6.91, "PBEsol": 6.69, "RPBE": 6.71, "optB86b-vdW": 6.55}, "by Nb vacancies": {"r²SCAN": 6.13, "PBEsol": 6.43, "RPBE": 5.7, "optB86b-vdW": 6.23}}, "lowest of these routes": {"r²SCAN": "by Nb vacancies", "PBEsol": "by Nb vacancies", "RPBE": "by Nb vacancies", "optB86b-vdW": "by Nb vacancies"}}, "N-rich": {"lowest of these sites": {"r²SCAN": "Nb site", "PBEsol": "Nb site", "RPBE": "Nb site", "optB86b-vdW": "Nb site"}, "each route's highest saddle over the guest on its lowest site, eV": {"as an interstitial": {"r²SCAN": 8.49, "PBEsol": 8.29, "RPBE": 7.93, "optB86b-vdW": 8.13}, "by Nb vacancies": {"r²SCAN": 4.55, "PBEsol": 4.82, "RPBE": 4.48, "optB86b-vdW": 4.65}}, "lowest of these routes": {"r²SCAN": "by Nb vacancies", "PBEsol": "by Nb vacancies", "RPBE": "by Nb vacancies", "optB86b-vdW": "by Nb vacancies"}}}, "run_times": ["r²SCAN relaxation of the perfect supercell, in our DFT code (108 atoms): 61 s on 16 vCPUs (AMD EPYC).", "r²SCAN single points at the full cutoff, on the fine mesh with a search for lower electronic states, and on the coarse mesh, in our DFT code (108 atoms): 679 s on 16 vCPUs (AMD EPYC).", "single points in PBEsol, RPBE, optB86b-vdW, in our DFT code (108 atoms): 146 s on 8 vCPUs (AMD EPYC).", "relaxations of a reference crystal or molecule in each functional, in our DFT code, 8 runs (1 to 9 atoms): 6 to 87 s each on 8 vCPUs (AMD EPYC).", "a search for single sites' forms with the learned potential PET-OMat-S 1.0, which only proposes structures (108 atoms): 66 s on 4 vCPUs (AMD EPYC).", "r²SCAN relaxations of one site, in our DFT code (108 atoms): 133 s on 8 vCPUs (AMD EPYC 9755).", "r²SCAN single points at the full cutoff, on the fine mesh with a search for lower electronic states, and on the coarse mesh, in our DFT code, 4 runs (108 to 109 atoms): 34 to 38 s each on one H100.", "single points in PBEsol, RPBE, optB86b-vdW, in our DFT code, 2 runs (108 to 109 atoms): 11 to 26 s each on one H100.", "a search for forms and paths with the learned potential PET-OMat-S 1.0, which only proposes structures, 2 runs (109 atoms): 674 to 1,011 s each on 8 vCPUs (AMD EPYC, Intel Xeon).", "a stretch of the search for the lowest path, which is many r²SCAN relaxations and elastic bands, in our DFT code (109 atoms): 359 s on one H100."]}